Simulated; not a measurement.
{"formula": "SrAl2TiO6", "space_group": "C2/c", "property": "effective masses", "method": {"name": "r²SCAN without spin–orbit coupling or phonons, as the bare bands' conductivity masses, averaged over each edge's carriers at 300 K", "program": "The DFT code and BoltzTraP2 26.3.1"}, "notes": ["A carrier's mass is the harmonic mean over directions.", "The distance to the next band is the least at one k-point, among the states within 0.1 eV of the edge.", "A density-of-states mass gives the effective density of states at 300 K, and can lie under the conductivity mass where a band isn't parabolic.", "Values are capped at 50 mₑ. A heavier mass is only rough, and the interpolation's noise can make it far too light.", "Coordinates of k are in the reciprocal axes of the conventional cell.", "The remaining notes are on the crystal's structure and ground state.", "In a wide-gap oxide of Ti, V, Nb, Ta, Mo or W, the gap in r²SCAN is typically 0 to 15% below the measured edge of absorption, by our tests."], "caution": "Some of these results are doubtful; see the notes after them.", "structure": {"cell": {"a": 8.649, "b": 11.055, "c": 6.124, "beta": 115.66}, "sites": [["Sr", "4e", 0, 0.1077, 0.25], ["Al", "8f", 0.1263, 0.4278, 0.1646], ["Ti", "4e", 0, 0.7998, 0.25], ["O", "8f", 0.0904, 0.275, 0.0427], ["O", "8f", 0.1203, 0.4545, 0.4559], ["O", "8f", 0.1374, 0.089, 0.7014]], "relaxed_in": "r²SCAN", "starting_structure": "a calculated one from the Alexandria database"}, "values": {"electron_mass_mₑ": 21, "electron_masses_by_direction_mₑ": {"at 20° from the normal to the bc plane": 10, "along b": 35, "at 20° from c": "over 50"}, "electron_density_of_states_mass_mₑ": 11, "effective_density_of_conduction_states_at_300_K_per_cm3": 9.7e+20, "conduction_bottom_at": "zone-boundary point k = (0, 1, 0)", "distance_to_the_next_conduction_band_eV": 0.0, "hole_mass_mₑ": 10, "hole_masses_by_direction_mₑ": {"at 7° from the normal to the ab plane": 6.2, "at 7° from a": 12, "along b": 22}, "hole_density_of_states_mass_mₑ": 12, "effective_density_of_valence_states_at_300_K_per_cm3": 1.1e+21, "valence_top_at": "near k = (0.62, 0, −0.39)", "distance_to_the_next_valence_band_eV": 0.0}, "ground_state": {"method": "r²SCAN", "program": "dft", "energy_above_hull_meV_per_atom": 105, "magnetic_order": "none"}, "notes_on_the_results": {"notes": ["Electrons, whose edge lies at the zone-boundary point k = (0, 1, 0): 10.4 mₑ at 20° from the normal to the bc plane, 34.6 along b and 57 at 20° from c, with a harmonic mean of 21.0. Their density-of-states mass, with all bands and valleys, is 11.4 mₑ. At the edge's own wavevector, the next band lies 0.14 eV higher. Among the states within 0.1 eV of the edge, that vertical distance falls to zero."], "on_the_method": {"known_error": "We have no test on bands as narrow as its electrons' and holes', whose masses depend strongly on the functional, and whose real carriers often hop as small polarons."}}, "run_times": {"this_property": ["r²SCAN single point with band energies, 5 runs (20 atoms, 36 k-points): from 7 s (bands at 36 k-points) to 20 s (bands at 320 k-points) on 16 vCPUs (AMD EPYC), summing to 71 s.", "r²SCAN single point with band energies (20 atoms, 36 k-points, bands at 1 k-point): 9 s on 4 vCPUs (AMD EPYC).", "BoltzTraP2, band interpolation and Boltzmann transport (20 atoms, 10 bands, 371 irreducible k-points): 6 s on 4 vCPUs (AMD EPYC).", "Together these used 20 vCPU-minutes."]}}